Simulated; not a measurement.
{"formula": "PbSe", "space_group": "Fm-3m", "property": "band gap", "method": {"name": "HSE06, without phonons or spin–orbit coupling, but for the values that name the coupling", "program": "dft", "known_error": "In our tests on 56 compounds of Tl, Pb or Bi, HSE06 without spin–orbit coupling missed the measured gap by 0.5 eV on average, and was usually too wide."}, "notes": ["The change that spin–orbit coupling makes to the gap is from HSE06 made self-consistent with it.", "The gap with the coupling is the one to compare with measurement.", "In our tests on 16 gaps under 4 eV, HSE06 with the coupling was 0.2 eV narrower than measured on average, and it can be 1 eV narrower in an ionic crystal."], "caution": "Some of these results are doubtful; see the notes after them.", "values": {"band_gap_eV": 0.72, "gap_type": "direct", "valence_top_at": "L", "conduction_bottom_at": "L", "least_direct_gap_eV": 0.72, "band_gap_with_spin_orbit_eV": 0.15, "least_direct_gap_with_spin_orbit_eV": 0.15}, "measured": ["The measured band gap is 0.145 eV, at 4.2 K, by magneto-optical Landau-level spectroscopy, on a film, taken here to be of the form with space group Fm-3m (Krizman et al., arXiv:1810.10490, 2018).", "A measured gap includes the effects of vibrations and of spin–orbit coupling, which usually narrow it, and an optical one is lower again by the exciton's binding. Where the gap is indirect, a value that isn't said to be direct or indirect may be the lowest direct gap.", "Measured: band gap 0.26 eV (NaCl type, at L).", "Measured: band gap 0.27 eV (halite).", "Measured: band gap 0.28 eV (cubic).", "Measured: smallest direct gap 0.29 eV (rocksalt, 300 K)."], "structure": {"cell": {"a": 6.14}, "sites": [["Pb", "4a", 0, 0, 0], ["Se", "4b", 0.5, 0.5, 0.5]], "relaxed_in": "r²SCAN+rVV10", "starting_structure": "a guess, made by putting other elements into a known structure and scaling its cell"}, "ground_state": {"method": "r²SCAN+rVV10", "program": "dft", "energy_above_hull_meV_per_atom": 0, "band_gap_eV": 0.56, "band_gap_with_spin_orbit_eV": 0.0, "magnetic_order": "none"}, "notes_on_the_results": {"notes": ["In so narrow a gap the coupling may have inverted the bands, which this calculation doesn't check.", "The remaining notes are on the crystal's structure and ground state.", "The crystal's relaxation began in space group R3m with 2 atoms in the primitive cell, and ended within 0.03 Å of the higher symmetry of space group Fm-3m.", "The crystal's strongest bonds, judged by their lengths, formed layers before its relaxation, and now form a three-dimensional network.", "An estimate puts this formula's other structure higher. It rests on a stored DFT result in the DFT code's r²SCAN+rVV10."]}, "run_times": {"this_property": ["HSE06 single point (2 atoms, 6×6×6 k-mesh): 16 s on 16 vCPUs (AMD EPYC).", "HSE06+SOC single point (2 atoms, 6×6×6 k-mesh): 38 s on 16 vCPUs (AMD EPYC).", "HSE06+SOC single point with band energies, 3 runs (2 atoms, 6×6×6 k-mesh, bands at 5 k-points): 67 to 98 s each on 16 vCPUs (AMD EPYC), summing to 4.0 min.", "Together these used 79 vCPU-minutes."]}}